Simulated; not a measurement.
{"formula": "Pd12PtZn3", "space_group": "P4/mmm", "property": "Bader charges", "method": {"name": "r²SCAN, with Bader's analysis of the density", "program": "our DFT code", "known_error": "In our tests on over 100 crystals, our DFT code's and VASP's mean charges of an element differed by 0.01 e in the median, and by about 0.3 e at most, in perchlorates, where our DFT code's match a calculation with all the electrons."}, "notes": ["Sites are numbered by element in the order of the structure's list, and are given only where an element's atoms differ by 0.05 e or more.", "A Bader charge is not an oxidation state: in a salt it's usually smaller, and in an alloy it also counts how the atoms share the space.", "Our own script averages the atoms' charges, and gives any maximum of the density on a bond between two like atoms of a non-metal or metalloid to those atoms.", "Electrons between the atoms, as in an electride, count as an atom's unless the density has a maximum there.", "The values leave out spin–orbit coupling."], "values": {"mean_charges_e": {"Pd": -0.13, "Pt": -0.23, "Zn": 0.58}, "charges_of_unlike_sites_e": {"Pd1": 0.05, "Pd2": -0.19, "Pd3": -0.18, "Pd4": -0.06, "Pd5": -0.19}, "mean_basin_volumes_Å3": {"Pd": 15.3, "Pt": 16.9, "Zn": 11.1}}, "structure": {"cell": {"a": 3.87, "c": 15.625}, "sites": [["Pd", "1a", 0, 0, 0], ["Pd", "1b", 0, 0, 0.5], ["Pd", "2g", 0, 0, 0.2518], ["Pd", "4i", 0, 0.5, 0.1287], ["Pd", "4i", 0, 0.5, 0.3758], ["Pt", "1c", 0.5, 0.5, 0], ["Zn", "1d", 0.5, 0.5, 0.5], ["Zn", "2h", 0.5, 0.5, 0.252]], "relaxed_in": "r²SCAN", "starting_structure": "a calculated one from the Alexandria database"}, "ground_state": {"method": "r²SCAN", "program": "our DFT code", "energy_above_hull_meV_per_atom": 31, "magnetic_order": "none"}, "run_times": {"this_property": ["Our DFT code, r²SCAN single point with Bader charges (16 atoms, 864 k-points): 44 s on 16 vCPUs (Intel Xeon)."]}}